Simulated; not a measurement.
{"formula": "Li3N", "space_group": "P6/mmm", "property": "relaxed structure and ground state", "method": {"name": "BEEF-vdW", "program": "VASP 6.6.1", "in_general": "The crystal is relaxed with density functional theory in VASP, a plane-wave PAW code, using BEEF-vdW, a nonlocal van der Waals functional that was trained on molecules, solids and surfaces, with spin. DFT starts from a learned potential's guess (PET-MAD or PET-OMat) where that lies near the starting structure, and from the starting structure too where the guess goes far. A few collinear magnetic orders are tried wherever a moment survives, and the relaxation keeps the starting symmetry unless such an order lowers it. All this is at 0 K, for perfectly ordered crystals, without zero-point energy, spin–orbit coupling or a Hubbard U. VASP gives the energies, forces and stresses, and our own optimiser moves the atoms and the cell, with the stress corrected for the finite cutoff."}, "values": {"volume_Å3_per_atom": 11.2, "density_g_per_cm3": 1.29, "formation_energy_eV_per_atom": -0.391, "band_gap_eV": 1.07, "least_direct_gap_eV": 1.28, "magnetic_order": "none"}, "structure": {"cell": {"a": 3.65, "c": 3.882}, "sites": [["Li", "1a", 0, 0, 0], ["Li", "2d", "1/3", "2/3", 0.5], ["N", "1b", 0, 0, 0.5]], "relaxed_in": "BEEF-vdW", "starting_structure": "a measured one from the Crystallography Open Database", "before_relaxation": {"space_group": "P6/mmm", "cell": {"a": 3.677, "c": 3.88}, "sites": [["Li", "1a", 0, 0, 0], ["Li", "2d", "1/3", "2/3", 0.5], ["N", "1b", 0, 0, 0.5]]}}, "measured": ["Measured at an unlisted temperature: a = 3.677 Å and c = 3.880 Å (Cabana et al., Inorganic Chemistry, 2004; COD 4311893). The relaxed volume is 1.4% smaller."], "notes_on_the_results": {"notes": ["Relaxed Li₃N: space group P6/mmm, 4 atoms in the primitive cell, 11.20 Å³ per atom, 1.29 g/cm³", "Neighbours: Li1 has 2 N at 1.94 Å (180° apart). Li2 has 3 Li at 2.11 Å and 3 N at 2.11 Å. N has 8 Li (2 at 1.94 and 6 at 2.11 Å) [NLi₈ hexagonal bipyramid].", "Formation energy: −0.391 eV per atom, from bcc Li (space group Im-3m) and N₂ molecules.", "Magnetism: no moments survive from a start with parallel spins.", "Band gap (BEEF-vdW): 1.07 eV, indirect, from A to Γ. The least direct gap is 1.28 eV, at Γ."]}, "run_times": {"this_calculation": ["VASP, BEEF-vdW single point, 2 runs (4 atoms): 17 s (8×8×8 k-mesh) and 21 s (5×5×5 k-mesh, spin-polarised, light settings) on 16 vCPUs (AMD EPYC).", "The learned potential PET-OMat, finite-difference Hessian to precondition DFT's relaxation (4 atoms): 8 s on 4 vCPUs (AMD EPYC).", "VASP, BEEF-vdW relaxation (4 atoms, 5×5×5 k-mesh, 3 steps): 26 s on 16 vCPUs (AMD EPYC).", "VASP, BEEF-vdW single point with band energies (4 atoms, 294 k-points, bands at 132 k-points): 28 s on 16 vCPUs (AMD EPYC).", "Together these used 25 vCPU-minutes."]}}